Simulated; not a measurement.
{"formula": "Co1.5Fe0.5MnAl", "space_group": "Fm-3m", "property": "random alloy", "of": {"alloy": "(Co1-xFex)2MnAl", "x": 0.25}, "method": {"name": "r²SCAN on a special quasirandom cell of 64 atoms, at 0 K and without the entropy of mixing", "program": "The DFT code, and icet 4.0 for the arrangement", "known_error": "We have no test on such alloys, and in our tests on eight alloys of two metals, the mixing energy missed the measured or fitted one by 17 meV per atom on average, and by 48 in Cu–Au."}, "notes": ["Those differ slightly, which adds to the error of any difference between the runs, and can by itself fail a check.", "In our tests on metals, r²SCAN made strong magnets' moments 14% too large on average, and gave moments to many that have no magnetic order, which can also shift a mixing energy.", "The distances are means over each shared site's 8 nearest atoms.", "r²SCAN puts the magnetic metals Cr, Fe and Co too low in energy beside many of their compounds, so one that has been made can seem unstable, most of all where that element is among its competing phases. In our tests, the formation energies of CoSb, Co₂P, Zr₂Co, HfCo₂, FeGe, FeSi and Cr₃Si lay about 0.1 to 0.2 eV per atom above measured ones, but those of Pt's alloys with Cr or Fe (CrPt₃, FePt, FePt₃ and Fe₃Pt) lay about as far below."], "structure": {"cell": {"a": 5.75}, "sites": [[{"Co": 0.75, "Fe": 0.25}, "8c", 0.25, 0.25, 0.25], ["Mn", "4a", 0, 0, 0], ["Al", "4b", 0.5, 0.5, 0.5]], "relaxed_in": "r²SCAN", "starting_structure": "one between the relaxed Co2MnAl and Fe2MnAl, both begun in the structure of Co2MnAl, which is a calculated one from the Materials Project"}, "values": {"mixing_energy_meV_per_atom": 16.4, "interaction_parameter_eV_per_shared_site": 0.175, "formation_energy_eV_per_atom": -0.276, "net_spin_moment_μB_per_atom": 1.44, "mean_sizes_of_spin_moments_in_atomic_spheres_μB": {"Co": 1.18, "Fe": 2.7, "Mn": 3.05, "Al": 0.11}, "density_g_per_cm3": 6.93, "volume_Å3_per_atom": 11.87, "volume_above_vegards_law_percent": 0.8, "mean_nearest_neighbour_distances_Å": {"Co–Mn": 2.47, "Co–Al": 2.48, "Fe–Mn": 2.56, "Fe–Al": 2.55}}, "ground_state": {"method": "r²SCAN", "program": "dft", "energy_above_hull_meV_per_atom": 84}, "notes_on_the_results": {"notes": ["Fe2MnAl relaxes far from this structure, into space group I4/mmm, and the mixing energy and Vegard's law are taken from that form.", "Among measured and predicted phases the hull is of CoAl (Pm-3m), Mn2Co (I4/mmm), Fe3Al (R-3m) and Co2FeAl (Fm-3m), and lies 68 meV per atom below those end members.", "The mixing energy takes the end members on the cell's own k-points, and would be 16.5 meV per atom with them on their usual meshes. In our tests on small cells of metals, the k-points left errors of up to 4 meV per atom in the mixing energy.", "The cell's spins were started in the ferromagnetic order that was found for Co2MnAl. Another cell, which was started in Fe2MnAl's order, gave a mixing energy of 82.5 meV per atom, at x = 0.25. No other start was tried, so a lower state may exist, and a real alloy's spins may be disordered. The mixing energy is taken from each end member's own lowest state, which for Fe2MnAl is antiferromagnetic.", "The structure is the supercell's average, in Co2MnAl's symmetry, and the atoms lie up to 0.34 Å from its sites. A learned potential took the relaxation's first steps, and DFT finished it.", "The formation energy is relative to ferromagnetic fcc Co (lower in r²SCAN than its usual form), ferromagnetic bcc Fe, antiferromagnetic δ-Mn (lower in r²SCAN than its usual form) and fcc Al."]}, "run_times": {"this_property": ["r²SCAN single point, 8 runs: from 4 s (4 atoms, 6×6×6 k-mesh, spin-polarised) to 14 s (8 atoms, 864 k-points, spin-polarised) on 4 vCPUs (AMD EPYC), summing to 64 s.", "r²SCAN single point, 2 runs (16 atoms, spin-polarised): 10 s (256 k-points, light settings) and 14 s (490 k-points) on 16 vCPUs (AMD EPYC).", "r²SCAN relaxation (4 atoms, 1,024 k-points, spin-polarised, 5 steps): 9 s on 4 vCPUs (AMD EPYC).", "r²SCAN relaxation, 5 runs (spin-polarised): from 7 s (8 atoms, 500 k-points, 6 steps) to 14 s (16 atoms, 210 k-points, 6 steps) on 16 vCPUs (AMD EPYC), summing to 50 s.", "r²SCAN single point, 6 runs (spin-polarised, light settings): from 12 s (4 atoms, 1,024 k-points) to 1.7 min (8 atoms, 512 k-points) on 4 vCPUs (AMD EPYC), summing to 3.2 min.", "r²SCAN single point with band energies, 2 runs (4 atoms, 17×17×17 k-mesh, spin-polarised): 11 s (bands at 5 k-points) and 14 s (bands at 145 k-points) on 4 vCPUs (AMD EPYC).", "The learned potential PET-OMat, first guess at the structure, which DFT may not use (4 atoms): 8 s on 4 vCPUs (AMD EPYC).", "r²SCAN single point, 20 runs: from 4 s (4 atoms, 9×9×9 k-mesh, spin-polarised, light settings) to 30 s (8 atoms, 968 k-points, spin-polarised) on 4 vCPUs, summing to 3.9 min.", "r²SCAN single point, 2 runs (64 atoms, 5×5×5 k-mesh, spin-polarised): 7.5 to 8.0 min each on 16 vCPUs (AMD EPYC).", "r²SCAN relaxation, 2 runs (4 atoms, spin-polarised): 12 s (9×9×9 k-mesh, 6 steps) and 14 s (1,024 k-points, 7 steps) on 4 vCPUs (AMD EPYC).", "r²SCAN relaxation, 8 runs (spin-polarised): from 8 s (4 atoms, 16×16×16 k-mesh, 5 steps) to 5.7 min (64 atoms, 4×4×4 k-mesh, 2 steps) on 16 vCPUs (AMD EPYC), summing to 12 min.", "r²SCAN single point with band energies (8 atoms, 968 k-points, bands at 205 k-points, spin-polarised): 19 s on 16 vCPUs (Intel Xeon).", "The learned potential PET-OMat, relaxations of the shaken end members, with the choice of their supercell, 2 runs (64 atoms): 17 to 19 s each on 4 vCPUs (AMD EPYC).", "icet and the learned potential PET-OMat, search for a special quasirandom structure, and its relaxation to start DFT from, 2 runs (64 atoms): 30 to 34 s each on 4 vCPUs (AMD EPYC).", "r²SCAN relaxation, unconverged, 3 runs (64 atoms, 4×4×4 k-mesh, spin-polarised): from 10 min to 18 min (both of those: 7 steps) on 16 vCPUs (AMD EPYC), summing to 44 min.", "Together these used 20 vCPU-hours.", "Its runs, timed or not, include those on its pure end members."]}}